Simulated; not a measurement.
{"formula": "ZrTaMnFe", "space_group": "F-43m", "property": "Bader charges", "method": {"name": "r²SCAN, with Bader's analysis of the density", "program": "our DFT code", "known_error": "In our tests on over 100 crystals, our DFT code's and VASP's mean charges of an element differed by 0.01 e in the median, and by about 0.3 e at most, in perchlorates, where our DFT code's match a calculation with all the electrons."}, "notes": ["A Bader charge is not an oxidation state: in a salt it's usually smaller, and in an alloy it also counts how the atoms share the space.", "Our own script averages the atoms' charges, and gives any maximum of the density on a bond between two like atoms of a non-metal or metalloid to those atoms.", "Electrons between the atoms, as in an electride, count as an atom's unless the density has a maximum there.", "The values leave out spin–orbit coupling.", "The remaining notes are on the crystal's structure and ground state.", "r²SCAN puts the magnetic metals Cr, Fe and Co too low in energy beside many of their compounds, so one that has been made can seem unstable, most of all where that element is among its competing phases.", "r²SCAN can give a metal moments that are too large, or that the real one lacks, and can choose the wrong order."], "structure": {"cell": {"a": 6.204}, "sites": [["Zr", "4a", 0, 0, 0], ["Ta", "4b", 0.5, 0.5, 0.5], ["Mn", "4c", 0.25, 0.25, 0.25], ["Fe", "4d", 0.75, 0.75, 0.75]], "relaxed_in": "r²SCAN", "starting_structure": "a calculated one from the Alexandria database"}, "values": {"mean_charges_e": {"Zr": 1.36, "Ta": 0.56, "Mn": -0.86, "Fe": -1.06}, "mean_basin_volumes_Å3": {"Zr": 12.8, "Ta": 16.1, "Mn": 15.2, "Fe": 15.5}}, "ground_state": {"method": "r²SCAN", "program": "our DFT code", "energy_above_hull_meV_per_atom": 147, "magnetic_order": "antiferromagnetic"}, "run_times": {"this_property": ["Our DFT code, r²SCAN single point with Bader charges (16 atoms, 1,024 k-points, spin-polarised): 3.5 min on 16 vCPUs (Intel Xeon)."]}}